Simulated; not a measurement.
{"formula": "Ba3Mg7In2", "space_group": "P2/m", "property": "orbital make-up of the electronic states", "method": {"name": "r²SCAN, with Löwdin's projections of the states", "program": "our DFT code", "known_error": "In our tests on 61 crystals, our DFT code and VASP agreed within 0.05 eV on a centre and 1 point on a share nine times in ten, but another choice of orbitals often changes a share by 10 to 60% of itself, and typically moves a centre by 0.1 eV, or by 0.3 for an early metal's d and 0.7 for a metal's p."}, "notes": ["Our DFT code projects the states on free atoms' orbitals, made orthogonal by Löwdin's method, and our own script averages over energy, so counts and shares are approximate.", "A shell's centre is the mean energy of the middle 80% of its filled states, over all its element's atoms, and its marks are the means around their 10% and 90% points. Its count includes its share of the bonds, so a formally empty shell has one too.", "Energies are from the Fermi level, and states are counted down to −17 eV. A shell may have gaps between its marks, so its centre is a mean and needn't be a level. Weight in a distant band can pull a mark far out, and the centre too.", "Densities of states are of both spins, and are converged to about 5%, except beside narrow peaks and in dips. Those at the Fermi level are averaged over about 0.1 eV, so beside a steep edge they take in its tail.", "The rest of the states lies in shells that aren't named, such as most elements' outer s, or in no orbital, as between the atoms. Most metals' empty p shells aren't projected on, so their neighbours' counts and shares take in part of that weight.", "The empty d shell of Ba is projected on for the shares, and not for the counts.", "The d shell of Ba is wide enough to take in part of the neighbours' states, so its weight at the Fermi level can be too high.", "These states are calculated without spin–orbit coupling, which would split Ba 5p and In 5p."], "structure": {"cell": {"a": 6.426, "b": 4.9, "c": 12.785, "beta": 100.09}, "sites": [["Ba", "1a", 0, 0, 0], ["Ba", "2m", 0.1586, 0, 0.378], ["Mg", "1e", 0.5, 0.5, 0], ["Mg", "2m", 0.4381, 0, 0.7979], ["Mg", "2n", 0.1609, 0.5, 0.8003], ["Mg", "2n", 0.3823, 0.5, 0.6069], ["In", "2n", 0.3002, 0.5, 0.188]], "relaxed_in": "r²SCAN", "starting_structure": "a calculated one from the Alexandria database"}, "values": {"filled_shells": {"Ba 5p": {"electrons_per_atom": 6.0, "centre_eV": -14.07, "lower_mark_eV": -14.4, "upper_mark_eV": -13.9}, "In 5s": {"electrons_per_atom": 1.7, "centre_eV": -5.37, "lower_mark_eV": -6.5, "upper_mark_eV": -2.3}, "In 5p": {"electrons_per_atom": 3.7, "centre_eV": -1.58, "lower_mark_eV": -3.8, "upper_mark_eV": -0.3}}, "states_at_the_fermi_level_per_eV_per_atom": 0.62, "mean_states_per_eV_per_atom_in_ranges_from_the_fermi_level": {"−1.5 to 0 eV": 0.61, "−0.3 to 0 eV": 0.71, "0 to 0.3 eV": 0.56, "0 to 1.5 eV": 0.52}, "shares_at_the_fermi_level_percent": {"Ba 5d": 40, "In 5p": 20, "In 5s": 1, "the rest": 39}, "states_at_the_fermi_level_per_eV_per_atom_of_its_element": {"Ba 5d": 0.99, "In 5s": 0.021, "In 5p": 0.74}}, "ground_state": {"method": "r²SCAN", "program": "our DFT code", "energy_above_hull_meV_per_atom": 84, "magnetic_order": "none"}, "notes_on_the_results": {"notes": ["Within 1.5 eV of the Fermi level the density of states, per eV and atom and averaged over about 0.1 eV, is highest (0.87) at −0.50 eV. It stays above half of that from −1.18 to +1.28 eV. Within 1.5 eV of the Fermi level it is lowest (0.35) at the lower end of that range."]}, "run_times": {"this_property": ["Our DFT code, r²SCAN single point with density of states, 2 runs (12 atoms, 126 k-points, 924-point k-mesh for the density of states): 38 to 50 s each on 16 vCPUs (AMD EPYC).", "Of these, the runs added for the analysis of the shells (methods run: r²SCAN) used 13 vCPU-minutes.", "Of these, the runs added for the analysis of the Fermi level (methods run: r²SCAN) used 10 vCPU-minutes.", "A calculation may also rest on runs that weren't added for it."]}}